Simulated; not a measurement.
{"stack_from_the_bottom_up": "Ir(111) | about 3 Cl atoms per nm² | Ir(111)", "subject": "The electrical resistance and the adhesion of a join that holds foreign atoms, such as an etch, a precursor or the air leaves, as at the floor of a via in a chip's wiring.", "series": ["Conductors on both sides of about 3 Cl atoms per nm² (what changes is the conductor)", "Cl between two crystals of Ir(111) (what changes is its amount)", "About 3 foreign atoms per nm² between two crystals of Ir(111) (what changes is their element)"], "method": {"structure": "Plane-wave PAW r²SCAN in our DFT code, at 0 K, with a smooth cutoff centred on 570 eV and no spin–orbit coupling. The slab has 88 atoms and 58 Å², with vacuum beyond it and a dipole correction. Its crystals share one plane lattice, at which each bulk was relaxed along the normal. Each lead's outer planes keep that bulk's spacing, and the upper ones move as one block. The rest was relaxed with 12 k-points in the plane and 0.2 eV of Gaussian smearing, without spin.", "search": "The learned potentials PET-MAD-XS and PET-MAD proposed forms, in 1,575 relaxations and short anneals. Those varied each crystal's translation and twin, the foreign atoms' places, and the number of each lead's atoms at its face (by whole formula units), which come from or go to its bulk. 3 of 4 independent searches ended within 0.01 J/m² of PET-MAD's lowest. r²SCAN relaxed 12 forms, and the lowest that kept both leads' crystals whole is given. The faces, their orientation and the repeat were chosen, and the foreign atoms were kept at the join and from forming a gas's molecules, so their loss wasn't tried.", "resistance": "Landauer transmission at zero bias between two semi-infinite perfect crystals, from plane-wave PAW DFT in our DFT code, in r²SCAN, PBEsol, LAK (the meta-GGA of Lebeda, Aschebrock and Kümmel) and PBEsol+SOC (with spin–orbit coupling), all on one structure. The junction's potential comes from a slab of 178 atoms, with about 15 Å or more of each crystal, k-points that span 38 Å or more, a Gaussian smearing of 0.1 eV and no search for lower electronic states. Each crystal's potential comes from a bulk run of its own. The plane waves fade out smoothly around 570 eV in r²SCAN, 390 eV in PBEsol, 570 eV in LAK and 390 eV in PBEsol+SOC. The conductance per area, G, is averaged over the electrons' energies at 300 K, with the atoms at rest, and is summed over 100 inequivalent k-points in r²SCAN, on a fixed mesh of 14×14. With G₁ and G₂ the perfect crystals' ballistic conductances, the specific resistance is 1/G − (1/G₁ + 1/G₂)/2, a formula that takes the arriving electrons' directions to be randomised. 1 fΩ m² is 10⁻¹⁵ Ω m².", "adhesion": "The work of separation is the least that was found for a cut at the join, with the foreign atoms free to take any place on either face, so a fast crack may need more. The leads' atoms only relax after each such move, though that can rebuild a face. None comes from or goes to the bulk on parting, so the faces keep any vacancies of the join. The potentials relaxed 806 partings, and r²SCAN their best 6. Those came from two independent searches, whose works agreed within 0.01 J/m². They tried other places for the foreign atoms only in cuts that ran among them or within about a plane of the nearest, though then from any depth, and only relaxed the other cuts. Each half keeps the stack's plane lattice, and was shaken and relaxed by r²SCAN, with no other search for reconstructions. The energies are single points with 28 k-points and 0.15 eV of smearing, extrapolated to none, each with a search for lower electronic states, which tries other magnetic orders in r²SCAN only. PBEsol and RPBE use r²SCAN's structures, scaled evenly to their own mean volume of the two leads."}, "checks_and_errors": {"resistance": "This method missed its lab check. On sharp joins of 27 pairs of elemental metals, the main method differed from the resistances measured in cold, mostly sputtered multilayers by a factor of 1.8 on average, with 16 too high, and several off by over threefold. A magnet counted by a quarter of the sum of its two spins' resistances. Without the 4 pairs that mix most in those samples the mean factor was 1.6. Where two pairs' measurements differ by over 75%, it ordered them rightly 83% of the time. Through a layer of h-BN it was many orders of magnitude under the one measurement, whose transferred sheet may not have been in clean contact. We found no usable measurement for a conducting liner, a residue or a compound's join. As a second code, SIESTA with TBtrans repeated 88 of our smaller junctions in PBEsol, on the same structures and by the same formula. Of those, 53 had a liner or residue, and 81 were drawn at random. It gave no result on 2 more. It hadn't finished 2 more. Our DFT code's whole resistance differed from SIESTA's by a median 1.9%, and by at most 17%.", "adhesion": "Works of adhesion missed our lab check, on 12 similar pairs, nearly all with Cu. Clean cells at 0 K differed from the measurements, most of which were made hot, by 99% of their size on average (10 too high).", "our_tests_of_these_stacks": "In 12 stacks, longer leads with refined k-points moved the resistance by under 4%, but by 9% through graphene. In eight, denser k-points moved the work by under 1%. The structure is far less sure. Nearly tied forms have differed twofold in resistance. In ten such joins a repeat of 1.6 to 2 times the area, with nearly the same amount, changed the resistance by a median 11% and by up to 33%. It changed the work by a median 11% and by up to 43%, except that the weakest join's doubled. Those changes include any misses of the searches. In 12 drawn at random, a search of twice the effort from another seed ended over 0.01 J/m² lower twice and higher twice, by up to 0.09 J/m² (about 4% of a typical work). ", "limits": "A join with foreign atoms is in the lowest form that was found with the conductors' faces free to rearrange, and not as a process would leave it. Leads of one conductor are aligned or twinned, so their clean join has no ordinary grain boundary and little or no resistance, whereas two conductors' has its own. The repeat is too small for wide islands. Semilocal functionals can make an oxide or a halide conduct too well."}, "layers_in_r²SCAN": {"lower Ir": {"crystal": "fcc", "surface_cells": 9, "principal_strains_in_the_plane_percent": [0.0, 0.0], "strain_along_the_normal_percent": 0.0}, "Cl": {"atoms": {"Cl": 2}, "atoms_per_nm2": 3.5, "range_of_their_heights_A": 0.0}, "upper Ir": {"crystal": "fcc", "surface_cells": 9, "principal_strains_in_the_plane_percent": [0.0, 0.0], "strain_along_the_normal_percent": 0.0, "least_angle_between_its_closest_rows_and_those_of_the_crystal_below_deg": 0, "orientation": "the lower lead's, turned by 180° about the normal"}, "the_conductor's_atoms_at_the_join_beyond_two_perfect_faces": -4}, "resistance": {"by_method": {"r²SCAN": {"specific_resistance_fOhm_m2": 0.615, "conductance_per_fOhm_m2": 0.8754, "perfect_crystal's_ballistic_conductance_per_fOhm_m2": 1.9, "percent_of_channels_reflected": 53.8, "change_in_the_resistance_on_every_other_k_point_percent": 3.5}, "PBEsol": {"specific_resistance_fOhm_m2": 0.603, "conductance_per_fOhm_m2": 0.8845, "perfect_crystal's_ballistic_conductance_per_fOhm_m2": 1.9, "percent_of_channels_reflected": 53.3, "change_in_the_resistance_on_every_other_k_point_percent": 1.9}, "LAK": {"specific_resistance_fOhm_m2": 0.644, "conductance_per_fOhm_m2": 0.8466, "perfect_crystal's_ballistic_conductance_per_fOhm_m2": 1.86, "percent_of_channels_reflected": 54.5, "change_in_the_resistance_on_every_other_k_point_percent": 2.9}, "PBEsol+SOC": {"specific_resistance_fOhm_m2": 0.652, "conductance_per_fOhm_m2": 0.8305, "perfect_crystal's_ballistic_conductance_per_fOhm_m2": 1.81, "percent_of_channels_reflected": 54.1, "change_in_the_resistance_on_every_other_k_point_percent": 0.7}}, "range_across_methods_as_percent_of_their_mean": 7.8, "what_it_adds_to_a_via_of_10_by_10_nm_in_r²SCAN_ohm": 6.15}, "adhesion": {"the weakest cut": {"work_of_separation_J_m2": {"r²SCAN": 2.81, "PBEsol": 3.12, "RPBE": 1.98}, "Cl_atoms_on_each_half": {"lower": 2, "upper": 0}, "outer_layers_of_each_relaxed_half_ending_at_its_face": {"lower": "9 Ir / 5 Ir / 2 Cl", "upper": "9 Ir / 9 Ir"}, "work_functions_of_the_parted_faces_in_r²SCAN_eV": {"lower half": 5.22, "upper half": 5.54}}}, "other_low_forms": [{"r²SCAN_energy_over_the_given_form_J_m2": 0.006, "the_conductor's_atoms_at_the_join_beyond_two_perfect_faces": 5, "r²SCAN_specific_resistance_fOhm_m2": 0.62}, {"upper_lead's_orientation": "turned by 180° about the normal from the given form's", "r²SCAN_energy_over_the_given_form_J_m2": 0.076, "r²SCAN_specific_resistance_fOhm_m2": 0.659}], "with_copper_for_comparison": {"Cu(111) | about 3 Cl atoms per nm² | Cu(111)": {"specific_resistance_fOhm_m2": {"r²SCAN": 0.393, "PBEsol": 0.374, "LAK": 0.411}, "work_of_separation_J_m2": {"r²SCAN": 1.85, "PBEsol": 2.05, "RPBE": 1.1}}}, "bonds_and_charges_in_r²SCAN": {"Cl": {"its_atoms": {"Cl": {"atoms": 2, "mean_bader_charge_e": -0.36}}, "their_neighbours": {"Cl-Cl": {"shortest_A": 2.97}, "Cl-Ir": {"shortest_A": 2.37, "within_2.92_A": {"for_each_atom": 3.0, "mean_A": 2.39}}}, "the_leads'_atoms_that_it_touches_beyond_that_range": {"Ir": {"atoms": 6, "mean_bader_charge_e": 0.09}}}, "the leads' deeper relaxed planes": {"lower Ir": {"Ir": {"atoms": 18, "mean_bader_charge_e": 0.01}}, "upper Ir": {"Ir": {"atoms": 16, "mean_bader_charge_e": 0.01}}}, "net_bader_charge_e_per_nm2": {"Cl": -1.2}}, "notes": ["From the bottom up, the repeat's layers of atoms around the Cl are 9 Ir / 5 Ir + 2 Cl / 9 Ir, with 2.2 and 2.2 Å between their mean heights. The plane there that the fewest bonds between the leads' atoms cross has 55% as many as in the lower crystal, counting a bond as fading from 2.8 to 3.13 Å.", "r²SCAN found moments of up to 0.3 μB in the lower half, counting the slab's far faces. The other methods' single points lost them, so those moments may be an artefact of r²SCAN."], "structure": {"about": "The relaxed slab. Its first 18 atoms and its next 18 are perfect crystal, which the lower and the upper lead continue.", "cell_A": [[8.1564, 0.0, 0.0], [-4.0782, 7.0637, 0.0], [0.0, 0.0, 36.0]], "atoms_A": [["Ir", 2.719, 3.139, 8.72], ["Ir", 1.359, 5.494, 8.72], ["Ir", 4.078, 0.785, 8.72], ["Ir", 5.438, 3.139, 8.72], ["Ir", 4.078, 5.494, 8.72], ["Ir", 6.797, 0.785, 8.72], ["Ir", 0.0, 3.139, 8.72], ["Ir", -1.359, 5.494, 8.72], ["Ir", 1.359, 0.785, 8.72], ["Ir", 1.359, 3.924, 6.5], ["Ir", 0.0, 6.279, 6.5], ["Ir", 2.719, 1.57, 6.5], ["Ir", 4.078, 3.924, 6.5], ["Ir", 2.719, 6.279, 6.5], ["Ir", 5.438, 1.57, 6.5], ["Ir", -1.359, 3.924, 6.5], ["Ir", -2.719, 6.279, 6.5], ["Ir", 0.0, 1.57, 6.5], ["Ir", 4.077, 2.357, 24.212], ["Ir", 5.436, 0.003, 24.212], ["Ir", 2.717, 4.712, 24.212], ["Ir", 1.358, 2.357, 24.212], ["Ir", 2.717, 0.003, 24.212], ["Ir", -0.001, 4.712, 24.212], ["Ir", -1.361, 2.357, 24.212], ["Ir", -0.001, 0.003, 24.212], ["Ir", -2.72, 4.712, 24.212], ["Ir", 2.717, 3.142, 26.431], ["Ir", 4.077, 0.788, 26.431], ["Ir", 1.358, 5.497, 26.431], ["Ir", -0.001, 3.142, 26.431], ["Ir", 1.358, 0.788, 26.431], ["Ir", -1.361, 5.497, 26.431], ["Ir", 5.436, 3.142, 26.431], ["Ir", 6.796, 0.788, 26.431], ["Ir", 4.077, 5.497, 26.431], ["Ir", 6.788, 0.762, 15.433], ["Ir", 5.447, 3.12, 15.361], ["Ir", 4.072, 5.472, 15.287], ["Ir", 1.353, 0.751, 15.315], ["Ir", -0.015, 3.159, 15.408], ["Ir", -1.334, 5.463, 15.324], ["Ir", 4.079, 0.787, 15.379], ["Ir", 2.721, 3.101, 15.343], ["Ir", 1.347, 5.533, 15.403], ["Ir", 5.439, 1.56, 13.132], ["Ir", 4.077, 3.913, 13.134], ["Ir", 2.72, 6.281, 13.156], ["Ir", -0.006, 1.568, 13.155], ["Ir", -1.358, 3.917, 13.14], ["Ir", -2.722, 6.27, 13.149], ["Ir", 2.71, 1.568, 13.138], ["Ir", 1.361, 3.925, 13.163], ["Ir", 0.002, 6.277, 13.138], ["Ir", 4.079, 2.355, 10.934], ["Ir", 2.717, 4.71, 10.912], ["Ir", 5.437, -0.003, 10.934], ["Ir", -1.361, 2.36, 10.939], ["Ir", -2.718, 4.714, 10.907], ["Ir", -0.004, 0.001, 10.909], ["Ir", 1.354, 2.359, 10.909], ["Ir", 0.001, 4.706, 10.906], ["Ir", 2.722, 0.005, 10.939], ["Ir", 4.119, 2.44, 17.576], ["Ir", 0.056, 4.726, 17.578], ["Ir", -1.34, 2.393, 17.576], ["Ir", 5.344, 0.033, 17.577], ["Ir", 1.352, 2.473, 17.577], ["Ir", 6.789, 0.763, 19.724], ["Ir", 4.071, 5.475, 19.869], ["Ir", 5.446, 3.124, 19.792], ["Ir", 4.078, 0.785, 19.777], ["Ir", 1.347, 5.537, 19.75], ["Ir", 2.723, 3.105, 19.809], ["Ir", 1.351, 0.756, 19.84], ["Ir", -1.336, 5.467, 19.833], ["Ir", -0.015, 3.158, 19.747], ["Ir", 5.436, 1.563, 22.035], ["Ir", 2.717, 6.281, 22.006], ["Ir", 4.075, 3.912, 22.026], ["Ir", 2.711, 1.57, 22.024], ["Ir", 0.001, 6.279, 22.026], ["Ir", 1.359, 3.925, 22.001], ["Ir", -0.006, 1.569, 22.007], ["Ir", -2.721, 6.275, 22.009], ["Ir", -1.361, 3.918, 22.021], ["Cl", 1.718, 0.091, 17.574], ["Cl", 3.909, 4.866, 17.573]]}, "run_times": ["r²SCAN relaxation of a bulk crystal, in our DFT code (1 atoms): 6 s on 8 vCPUs (AMD EPYC).", "r²SCAN relaxation of the bulk crystals on their common plane lattice, in our DFT code (1 atoms): 10 s on 8 vCPUs (AMD EPYC).", "search for the stack's forms with the learned potentials PET-MAD-XS and PET-MAD, 4 runs (88 to 97 atoms): 1,842 to 3,449 s each on 16 vCPUs (AMD EPYC).", "r²SCAN relaxation of the stack, in our DFT code, 12 runs (88 to 98 atoms): 19 to 37 s each on one H200.", "r²SCAN single point of a strained bulk crystal, in our DFT code (1 atoms): 11 s on 8 vCPUs (AMD EPYC).", "r²SCAN single point, in our DFT code, 4 runs (52 to 97 atoms): 55 to 82 s each on one H200.", "search for the weakest cut with the learned potentials PET-MAD-XS and PET-MAD, 2 runs (88 atoms): 220 to 240 s each on 16 vCPUs (AMD EPYC).", "r²SCAN relaxation of one of the parted halves, in our DFT code, 8 runs (43 to 52 atoms): 11 to 19 s each on one H200.", "r²SCAN relaxation of one of the parted halves, in our DFT code, 4 runs (36 to 37 atoms): 85 to 98 s each on 16 vCPUs (AMD EPYC).", "PBEsol relaxation of a bulk crystal, in our DFT code (1 atoms): 5 s on 8 vCPUs (AMD EPYC).", "PBEsol single point, in our DFT code, 2 runs (52 to 88 atoms): 17 to 30 s each on one H200.", "RPBE relaxation of a bulk crystal, in our DFT code (1 atoms): 5 s on 8 vCPUs (AMD EPYC).", "RPBE single point, in our DFT code, 2 runs (52 to 88 atoms): 19 to 34 s each on one H200.", "r²SCAN single point, in our DFT code (36 atoms): 1,232 s on 16 vCPUs (AMD EPYC).", "PBEsol single point, in our DFT code (36 atoms): 336 s on 16 vCPUs (AMD EPYC).", "RPBE single point, in our DFT code (36 atoms): 559 s on 16 vCPUs (Intel Xeon).", "r²SCAN transmission in our DFT code, 3 runs (178 to 187 atoms): 96 to 109 s each on one H200.", "PBEsol transmission in our DFT code (178 atoms): 77 s on one H200.", "LAK transmission in our DFT code (178 atoms): 99 s on one H200.", "PBEsol+SOC transmission in our DFT code (178 atoms): 345 s on one H200."]}